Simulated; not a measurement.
{"formula": "CoPtF6", "space_group": "P-31c", "property": "lattice thermal conductivity", "of": {"temperature_K": 600}, "method": {"name": "the phonons' Boltzmann equation with three-phonon, four-phonon and isotope scattering but none by spins, and wave-like tunnelling between branches, on forces from r²SCAN+U", "program": "The DFT code, phono3py 4.13 and FourPhonon 1.3, with our own scripts for the force constants", "known_error": "In our test of r²SCAN near 300 K on 7 crystals with such strongly damped phonons, it was typically a factor of 1.4 from the measured value, and mostly too low. None of those was a metal or a magnet, or held hydrogen."}, "notes": ["The crystal is taken as perfectly ordered, and any mixing of its elements on one kind of site, as in a solid solution, would usually lower the conductivity, and greatly if their masses differ widely.", "The conductivity is a mean over directions, for the perfect lattice as it is at 0 K, whether or not that survives to this temperature.", "The force constants were fitted to the forces in 84 randomly displaced supercells, with Born charges found by perturbation theory with PBEsol+U, on the crystal as relaxed in that, with a U of 3.32 eV on Co.", "The forces are those of the ferromagnetic state that was calculated, at 0 K. Heat that the spins carry is left out, and so is their scattering of phonons. That scattering would lower the lattice's part, above all where the spins are disordered. In our test at 300 K, MnF₂, MnO and MnTe, and NiO and Fe₂O₃ with a U, came out at 0.7 to 1.4 times their measured conductivities, but Cr₂O₃ at 3.4 times.", "The strongest bonds set the cubic forces' share, which says little of a loosely held atom.", "The carriers' medians are weighted by the heat that each mode carries, and that of the free path needn't be the product of the other two. These medians follow whichever modes still carry the heat, so more scattering can raise them.", "Branches are counted from the lowest at each wavevector.", "The phonons' mesh has 405 wavevectors, and a listed mode's share of the heat is that of all its equivalent wavevectors together. The modes nearest Γ also stand for the longer waves that the mesh misses, so their shares, and those of the lowest frequencies, depend on the mesh. The four-phonon rates are sampled at random, so the lifetime and share of a mode that is scattered mostly that way can be far off.", "Tunnelling between branches is in the conductivity, and is left out of the shares of the heat and of the medians.", "The heat capacity and the diffusivity too are the vibrations' alone.", "Wavevectors q are in the reciprocal axes of the conventional cell.", "The values leave out spin–orbit coupling.", "The remaining notes are on the crystal's structure and ground state.", "In our tests on five chlorides and bromides, the gap in r²SCAN with a U was up to 1.5 eV too narrow. We have tested no fluoride, whose gap may be several eV too narrow.", "r²SCAN+U can choose the wrong magnetic order, or give one to a crystal that really has none."], "caution": "Some of these results are doubtful; see the notes after them.", "structure": {"cell": {"a": 4.906, "c": 9.219}, "sites": [["Co", "2c", "1/3", "2/3", 0.25], ["Pt", "2b", 0, 0, 0], ["F", "12i", 0.0005, 0.325, 0.122]], "relaxed_in": "r²SCAN+U (U = 2.3 eV on Co)", "starting_structure": "a calculated one from the Alexandria database"}, "values": {"conductivity_W_per_m_K": 3.1, "conductivity_by_axis_W_per_m_K": {"a": 2.8, "b": 2.8, "c": 3.8}, "isotopically_pure_conductivity_W_per_m_K": 3.1, "conductivity_in_100_nm_grains_W_per_m_K": 2.6, "conductivity_by_axis_within_one_100_nm_grain_W_per_m_K": {"a": 2.3, "b": 2.3, "c": 3.3}, "frequency_below_which_heat_is_carried_in_100_nm_grains_cm-1": {"50%": 62, "90%": 173}, "percent_of_heat_by_the_lowest_three_branches_in_100_nm_grains": 64, "lattice_thermal_diffusivity_mm2_per_s": 0.95, "isochoric_heat_capacity_MJ_per_m3_K": 3.26, "heat_carriers": {"median_free_path_nm": 12, "median_speed_km_per_s": 2.2, "median_lifetime_ps": 5.2, "percent_of_heat_capacity_that_carries_half_the_heat": 1.3}, "frequency_below_which_heat_is_carried_cm-1": {"50%": 54, "90%": 160}, "percent_of_heat_by_frequency_cm-1": {"0 to 25": 12, "25 to 50": 32, "50 to 75": 27, "75 to 100": 13, "100 to 125": 3, "125 to 150": 2, "150 to 175": 3, "175 to 200": 3, "200 to 225": 1, "over 225": 4}, "percent_of_heat_by_branch": {"1": 27, "2": 19, "3": 24, "4": 7, "5": 6, "6": 4, "7 to 48": 14}, "modes_that_carry_the_most_heat": [{"branch": 3, "at": "q = (1/9, 0, 0)", "equivalent_wavevectors": 6, "frequency_cm-1": 31, "speed_km_per_s": 3.5, "lifetime_ps": 20, "percent_of_heat": 5.8}, {"branch": 1, "at": "q = (1/9, 0, 1/5)", "equivalent_wavevectors": 12, "frequency_cm-1": 22, "speed_km_per_s": 1.9, "lifetime_ps": 32, "percent_of_heat": 4.6}, {"branch": 1, "at": "q = (1/9, 0, 0)", "equivalent_wavevectors": 6, "frequency_cm-1": 17, "speed_km_per_s": 2.0, "lifetime_ps": 42, "percent_of_heat": 3.9}, {"branch": 3, "at": "q = (1/9, 0, 1/5)", "equivalent_wavevectors": 12, "frequency_cm-1": 46, "speed_km_per_s": 4.0, "lifetime_ps": 6.3, "percent_of_heat": 3.8}, {"branch": 2, "at": "q = (1/9, 0, 1/5)", "equivalent_wavevectors": 12, "frequency_cm-1": 26, "speed_km_per_s": 2.5, "lifetime_ps": 14, "percent_of_heat": 3.4}, {"branch": 3, "at": "q = (0, 0, 1/5)", "equivalent_wavevectors": 2, "frequency_cm-1": 29, "speed_km_per_s": 3.9, "lifetime_ps": 22, "percent_of_heat": 2.2}, {"branch": 1, "at": "q = (1/9, 0, 2/5)", "equivalent_wavevectors": 12, "frequency_cm-1": 36, "speed_km_per_s": 2.5, "lifetime_ps": 12, "percent_of_heat": 2.2}, {"branch": 2, "at": "q = (1/9, 0, 0)", "equivalent_wavevectors": 6, "frequency_cm-1": 23, "speed_km_per_s": 2.6, "lifetime_ps": 12, "percent_of_heat": 1.9}], "heat_capacity_weighted_anharmonic_linewidth_percent_of_frequency": 5.4, "cubic_forces_at_classical_thermal_displacements_percent_of_harmonic": 24, "four_phonon_percent_of_heat_carrying_phonons_scattering": 15, "tunnelling_percent_of_conductivity": 16}, "ground_state": {"method": "r²SCAN+U", "program": "dft", "energy_above_hull_meV_per_atom": 11, "magnetic_order": "ferromagnetic", "kind_of_order_is_decided_in_this_method": false}, "notes_on_the_results": {"notes": ["Those differ slightly, which adds to the error of any difference between the runs, and can by itself fail a check.", "The conductivity would be 16% higher without four-phonon scattering, and unchanged in the relaxation-time approximation.", "Our own correction for the longest sound waves, which phono3py's mesh samples poorly, gives 10% of the conductivity.", "The grains' walls are taken to scatter every phonon. The conductivity in grains includes 0.51 W/(m K) of tunnelling, which was calculated again with the walls' scattering added to the modes' widths. The values by axis within one grain include tunnelling.", "Tunnelling isn't calculated again for the mean values without four-phonon scattering and with one isotope of each element, but is held at 0.51 W/(m K).", "By the fitted force constants, the lowest optical mode at Γ is 84 cm⁻¹, moving the atoms mostly perpendicular to c, with 68% of its kinetic energy on Pt and 32% on F; and the lowest mode of the waves that double the cell, at A, is 48 cm⁻¹, moving the atoms mostly perpendicular to c, with 53% of its kinetic energy on Pt, 33% on F and 14% on Co. A mode can be low because its atoms are heavy, so these shares needn't show which atom is held most loosely.", "At 600 K its phonons are strongly damped. Heat then also shifts their frequencies, which is left out, and can change the value by a third or more.", "A separate calculation of its harmonic spectrum, by frozen waves, found no imaginary mode at its own wavevectors.", "The remaining notes are on the crystal's structure and ground state.", "The crystal lies 11 meV per atom above another structure of this formula, a measured one (COD 1536613) in space group R-3.", "The magnetic order is undecided, since the lowest states are too close to rank with confidence."]}, "run_times": {"this_property": ["Drawing of randomly displaced supercells: 2 s on 4 vCPUs (AMD EPYC).", "r²SCAN+U single point, 85 runs (spin-polarised): from 18 s (48 atoms, 6 k-points) to 8.4 min (80 atoms, 6 k-points) on 16 vCPUs, summing to 2.6 h.", "r²SCAN+U single point, 3 runs (spin-polarised): from 7.2 min (80 atoms, 4 k-points) to 46 min (64 atoms, 2×2×2 k-mesh) on 16 vCPUs (Intel Xeon), summing to 76 min.", "PBEsol+U single point, 5 runs (16 atoms, spin-polarised): from 6 s (32 k-points, light settings) to 13 s (256 k-points) on 4 vCPUs (Intel Xeon), summing to 48 s.", "PBEsol+U search for the lowest filling of the orbitals, 2 runs (16 atoms, 18 k-points, spin-polarised, light settings): 5 to 32 s each on 4 vCPUs (Intel Xeon).", "PBEsol+U relaxation (16 atoms, 75 k-points, spin-polarised, 5 steps): 14 s on 4 vCPUs (Intel Xeon).", "PBEsol+U single point with band energies (16 atoms, 256 k-points, bands at 54 k-points, spin-polarised): 10 s on 16 vCPUs (Intel Xeon).", "PBEsol+U single point with band energies (16 atoms, 256 k-points, bands at 16 k-points, spin-polarised): 24 s on 4 vCPUs (Intel Xeon).", "PBEsol+U DFPT permittivity and Born charges with their ground state (16 atoms, 75 k-points, 144-point k-mesh for the field's response in a reduced basis, spin-polarised): 3.0 min on 16 vCPUs (Intel Xeon).", "phono3py and FourPhonon, phonon Boltzmann transport with three-phonon scattering and randomly sampled four-phonon processes, after a fit of force constants to given forces (16 atoms, 405 three-phonon q-points): 2.5 min on 16 vCPUs (AMD EPYC).", "Together these used 63 vCPU-hours."]}}